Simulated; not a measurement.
{"formula": "Sr3RuO6", "space_group": "P2_1/c", "property": "electric field gradients and quadrupole couplings", "method": {"name": "r²SCAN", "program": "dft", "known_error": "In our tests on 74 crystals, none a known magnet or with a U, 83 quadrupole couplings lay typically 10% from the measured ones, but small ones can be far off, and in four salts with nearly degenerate d orbitals Fe's Mössbauer splittings were mostly 1.6 to 3 times too large."}, "notes": ["The gradients are for atoms at rest. Vzz is the tensor's principal value of largest size. A coupling is the size of eQVzz/h, for the isotope's tabulated quadrupole moment Q (Stone, IAEA, INDC(NDS)-0833, 2021). A site's number counts its element's sites in the structure's order.", "The gradients are those of the magnetic state, whose order, uneven filling of the orbitals or slight distortion can give a site a gradient or an asymmetry that the structure's symmetry forbids. Where it makes a site's atoms differ, the largest is given. An NQR line leaves out the hyperfine field of that order, which would split it.", "The remaining notes are on the crystal's structure and ground state.", "Without a U, r²SCAN can turn an insulating oxide or halide with moments into a metal.", "r²SCAN can give a metal moments that are too large, or that the real one lacks, and can choose the wrong order."], "caution": "Some of these results are doubtful; see the notes after them.", "values": {"sites": {"Sr1": {"Vzz_1e21_V_per_m2": 2.77, "asymmetry": 0.83, "isotope": "87Sr", "quadrupole_coupling_size_MHz": 20.4, "highest_NQR_line_MHz": 3.21}, "Sr2": {"Vzz_1e21_V_per_m2": -4.73, "asymmetry": 0.5, "isotope": "87Sr", "quadrupole_coupling_size_MHz": 34.9, "highest_NQR_line_MHz": 5.69}, "Ru": {"Vzz_1e21_V_per_m2": -9.79, "asymmetry": 0.07, "isotope": "101Ru", "quadrupole_coupling_size_MHz": 109, "highest_NQR_line_MHz": 32.6}, "O1": {"Vzz_1e21_V_per_m2": 4.45, "asymmetry": 0.71, "Vzz_axis": "towards a neighbouring Ru", "isotope": "17O", "quadrupole_coupling_size_MHz": 2.75, "highest_NQR_line_MHz": 0.764}, "O2": {"Vzz_1e21_V_per_m2": 4.82, "asymmetry": 0.35, "Vzz_axis": "towards a neighbouring Ru", "isotope": "17O", "quadrupole_coupling_size_MHz": 2.99, "highest_NQR_line_MHz": 0.875}, "O3": {"Vzz_1e21_V_per_m2": -4.93, "asymmetry": 0.83, "Vzz_axis": "at 89° to its shortest bond (to Ru)", "isotope": "17O", "quadrupole_coupling_size_MHz": 3.05, "highest_NQR_line_MHz": 0.83}}}, "structure": {"cell": {"a": 5.813, "b": 6.035, "c": 10.092, "beta": 124.73}, "sites": [["Sr", "2a", 0, 0, 0], ["Sr", "4e", 0.2643, 0.0551, 0.7475], ["Ru", "2d", 0.5, 0, 0.5], ["O", "4e", 0.1832, 0.0386, 0.2824], ["O", "4e", 0.2809, 0.6779, 0.0491], ["O", "4e", 0.3927, 0.2372, 0.06]], "relaxed_in": "r²SCAN", "starting_structure": "a calculated one from the Open Quantum Materials Database"}, "ground_state": {"method": "r²SCAN", "program": "dft", "energy_above_hull_meV_per_atom": 25, "magnetic_order": "ferromagnetic", "kind_of_order_is_decided_in_this_method": false}, "notes_on_the_results": {"notes": ["By Löwdin's projections, O1's p orbital along the axis of Vzz holds 1.56 electrons, and the two across it 1.66 each on average; O2's p orbital along the axis of Vzz holds 1.56 electrons, and the two across it 1.67 each on average; O3's p orbital along the axis of Vzz holds 1.71 electrons, and the two across it 1.59 each on average. These counts move charge from anions to cations, so they compare only between sites with like neighbours, and to about 0.03 electron. In our tests an imbalance of under 0.2 electron followed the gradient poorly.", "At Sr1, Sr2 and Ru, a coarser mesh of k-points may change the gradient by up to a quarter, or by 0.04 × 10²¹ V/m² where it is small.", "Where the asymmetry is near 1, Vzz's sign and axis say little.", "The remaining notes are on the crystal's structure and ground state.", "The crystal lies 25 meV per atom above another structure of this formula, one built by analogy with a form of Sr₃WO₆, in space group P1.", "The magnetic order is undecided, since the lowest states are too close to rank with confidence.", "The ground state leaves out spin–orbit coupling, which is strong on Ru, and can change or remove the moments, and with them the order and any gap."]}, "run_times": {"this_property": ["r²SCAN single point with electric field gradients, 2 runs (20 atoms, spin-polarised): 60 s (288 k-points) and 2.3 min (640 k-points) on 16 vCPUs (AMD EPYC).", "r²SCAN single point (20 atoms, 300 k-points, spin-polarised): 76 s on 16 vCPUs (AMD EPYC).", "Together these used 73 vCPU-minutes."]}}